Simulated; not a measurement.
{"formula": "SrCaZnAsP", "space_group": "Cmc2_1", "property": "spin–orbit splittings at the band edges", "method": {"name": "r²SCAN with spin–orbit coupling", "program": "dft", "known_error": "In our tests on 11 semiconductors with no atom heavier than tellurium, r²SCAN's split-off energies were typically 5% under the measured ones (in Carrier and Wei, arXiv:cond-mat/0403409), while its gaps are usually too narrow, and its spin splittings have had only one test against measurement (Sakano et al., arXiv:1205.3005)."}, "notes": ["The bands, and so the gap, were made self-consistent with spin–orbit coupling, with no atom moved.", "Coordinates of k are in the reciprocal axes of the conventional cell.", "The remaining notes are on the crystal's structure and ground state.", "The gap in r²SCAN is typically 20 to 30% too narrow, by our tests."], "values": {"r²SCAN_gap_without_the_coupling_eV": 1.12, "r²SCAN_gap_with_the_coupling_eV": 1.09, "valence_top_at": "near k = (0.01, 0.02, 0)", "conduction_bottom_at": "zone-boundary point k = (0, 1, 0)", "valence_split_off_energy_eV": 0.15, "valence_spin_splitting_meV": 7, "valence_spin_splitting_coefficient_α_eV_Å": 0.33, "conduction_spin_splitting_meV": 0, "conduction_spin_splitting_coefficient_α_eV_Å": "under 0.05"}, "structure": {"cell": {"a": 4.223, "b": 16.565, "c": 6.88}, "sites": [["Sr", "4a", 0, 0.1988, 0], ["Ca", "4a", 0, 0.0244, 0.2975], ["Zn", "4a", 0, 0.4095, 0.1443], ["As", "4a", 0, 0.1642, 0.5471], ["P", "4a", 0, 0.443, 0.5058]], "relaxed_in": "r²SCAN", "starting_structure": "a calculated one from the Open Quantum Materials Database"}, "ground_state": {"method": "r²SCAN", "program": "dft", "energy_above_hull_meV_per_atom": 0, "magnetic_order": "none"}, "notes_on_the_results": {"notes": ["Without the coupling, the valence edge at Γ has three levels within 196 meV. With it, the second pair of levels there lies 70 meV lower than the first, and the third 266 meV lower. That fits one threefold level which the crystal field has split, with a split-off energy of 154 meV, though the levels' orbitals weren't examined.", "Without the coupling, the conduction edge isn't a threefold level that lies clear of the other bands, so it gets no split-off energy.", "Spins at the valence edge: the band's two branches lie 7.2 meV apart. The edge lies 0.013 Å⁻¹ from Γ, where time reversal makes them meet, and under 1 meV higher than the band there. Near Γ they part by 2αk, with a linear coefficient α of 0.33 eV Å along [1 0 0], 0.07 along [0 1 0], and next to nothing at right angles to both. The spins keep mostly to one axis, along [0 1 0]. Their component along it makes up 99% of their squared length, with each direction of k weighted by its splitting squared. But the spin–orbit field that splits the branches keeps less to one axis than the spins do, since they follow it more fully along some axes than along others. The field's share, which is the largest α² over the sum of α² along α's three principal axes, is 96%, and counts as the overall share. Rashba's pattern makes up 42% of the spins' squared length, with the same weights.", "Spins at the conduction edge: the band's two branches lie within 1 meV of each other. Near the zone-boundary point k = (0, 1, 0) they have no splitting that is linear in k, or one with a coefficient under 0.05 eV Å. The fit gives about 0.017, which is too small to be resolved here."]}, "run_times": {"this_property": ["r²SCAN+SOC single point with band energies (10 atoms, 48 k-points, with a search for the band edges over many further k-points): 40 s on 16 vCPUs (AMD EPYC)."]}}